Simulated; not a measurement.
{"formula": "Sr6CdHf(BO3)6", "space_group": "R-3", "property": "electric field gradients and quadrupole couplings", "method": {"name": "r²SCAN", "program": "dft", "known_error": "In our tests on 74 crystals, 83 quadrupole couplings of various elements lay typically 10% from the measured ones, and within 25% four times in five, though small ones can be far off."}, "notes": ["The gradients are for atoms at rest. Vzz is the tensor's principal value of largest size. A coupling is the size of eQVzz/h, for the isotope's tabulated quadrupole moment Q (Stone, IAEA, INDC(NDS)-0833, 2021). A site's number counts its element's sites in the structure's order.", "Spin–orbit coupling is left out, which can move the gradients at and beside Hf. In our tests it moved some heavy elements' by next to nothing, and Bi's in Bi₂Se₃ by over half.", "The remaining notes are on the crystal's structure and ground state.", "The gap in r²SCAN is typically 20 to 30% too narrow, by our tests."], "caution": "Some of these results are doubtful; see the notes after them.", "structure": {"cell": {"a": 12.229, "c": 9.318}, "sites": [["Sr", "18f", 0.0343, 0.467, 0.3125], ["Cd", "3a", 0, 0, 0], ["Hf", "3b", 0, 0, 0.5], ["B", "18f", 0.0599, 0.1947, 0.2364], ["O", "18f", 0.0092, 0.265, 0.1883], ["O", "18f", 0.031, 0.8666, 0.1533], ["O", "18f", 0.0443, 0.1591, 0.3817]], "relaxed_in": "r²SCAN", "starting_structure": "a calculated one from the Materials Cloud three-dimensional crystals database, as copied in the data set Massive Atomic Diversity"}, "values": {"sites": {"Sr": {"Vzz_1e21_V_per_m2": 6.2, "asymmetry": 0.96, "isotope": "87Sr", "quadrupole_coupling_size_MHz": 45.7, "highest_NQR_line_MHz": 7.02}, "Cd": {"Vzz_1e21_V_per_m2": -2.86, "asymmetry": 0.0}, "Hf": {"Vzz_1e21_V_per_m2": 7.58, "asymmetry": 0.0, "isotope": "177Hf", "quadrupole_coupling_size_MHz": 618, "highest_NQR_line_MHz": 132}, "B": {"Vzz_1e21_V_per_m2": 2.68, "asymmetry": 0.34, "Vzz_axis": "at 89° to its shortest bond (to O)", "isotope": "11B", "quadrupole_coupling_size_MHz": 2.63, "highest_NQR_line_MHz": 1.34}, "O1": {"Vzz_1e21_V_per_m2": -5.74, "asymmetry": 0.49, "isotope": "17O", "quadrupole_coupling_size_MHz": 3.55, "highest_NQR_line_MHz": 1.02}, "O2": {"Vzz_1e21_V_per_m2": -7.3, "asymmetry": 0.48, "isotope": "17O", "quadrupole_coupling_size_MHz": 4.52, "highest_NQR_line_MHz": 1.3}, "O3": {"Vzz_1e21_V_per_m2": -5.25, "asymmetry": 0.99, "isotope": "17O", "quadrupole_coupling_size_MHz": 3.25, "highest_NQR_line_MHz": 0.861}}}, "ground_state": {"method": "r²SCAN", "program": "dft", "energy_above_hull_meV_per_atom": 0, "magnetic_order": "none"}, "notes_on_the_results": {"notes": ["By Löwdin's projections, B's p orbital along the axis of Vzz holds 0.55 electrons, and the two across it 0.65 each on average. These counts move charge from anions to cations, so they compare only between sites with like neighbours, and to about 0.03 electron. In our tests an imbalance of under 0.2 electron followed the gradient poorly.", "Where the asymmetry is near 1, Vzz's sign and axis say little."]}, "run_times": {"this_property": ["r²SCAN single point with electric field gradients (32 atoms, 100 k-points): 13 s on 16 vCPUs (AMD EPYC).", "r²SCAN single point (32 atoms, 100 k-points): 15 s on 16 vCPUs (AMD EPYC).", "Together these used 7.5 vCPU-minutes."]}}